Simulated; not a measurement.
{"formula": "Ba3LaIr2O9", "space_group": "C2/c", "property": "relaxed structure and formation energy", "method": {"name": "r²SCAN", "program": "our DFT code", "known_error": "On oxides and halides in our tests, it missed measured formation enthalpies by 0.07 eV per atom and volumes by 1% on average. Its competing phases and elements may have used any of our builds. Put on one zero, their energies agreed within 0.13 meV per atom in nine of ten, but about one magnetic run in fifty ended in another state."}, "notes": ["A learned potential took the relaxation's first steps, and DFT finished it. No distortion of lower symmetry was looked for, except any that an order of spins or orbitals brings, so the crystal may be unstable against one.", "The values with spin–orbit coupling rest on a further run, with no atom moved and the spins started along c. All the others leave it out. In our tests on six compounds, our DFT code and VASP differed by 0.01 eV per atom on average in the coupling's effect on the formation energy.", "The hull is built from a list of measured and predicted phases of these elements, in the same method. Most of those were relaxed by a learned potential and then loosely by DFT, which in a few left the potential's cell as it was.", "In our tests the cohesive energies of 22 transition metals missed by 0.4 eV per atom on average, and a compound carries its elements' errors in proportion.", "The states at the Fermi level are averaged over about 0.1 eV.", "A label such as Ba1 counts that element's sites, in the structure's order.", "The formation energy is relative to bcc Ba, double hcp La, fcc Ir and O₂ molecules.", "Without a U, r²SCAN can turn an insulating oxide or halide with moments into a metal.", "r²SCAN can give a metal moments that are too large, or that the real one lacks, and can choose the wrong order."], "caution": "Some of these results are doubtful; see the notes after them.", "structure": {"cell": {"a": 5.97, "b": 10.305, "c": 15.022, "beta": 91.07}, "sites": [["Ba", "4e", 0, 0.0017, 0.25], ["Ba", "8f", 0.0047, 0.3338, 0.6022], ["La", "4a", 0, 0, 0], ["Ir", "8f", 0.0103, 0.3336, 0.1678], ["O", "4e", 0, 0.4923, 0.25], ["O", "8f", 0.0207, 0.1779, 0.0951], ["O", "8f", 0.2083, 0.4082, 0.415], ["O", "8f", 0.2386, 0.2569, 0.2564], ["O", "8f", 0.252, 0.4093, 0.1]], "relaxed_in": "r²SCAN", "before_relaxation": {"source": "a calculated one from the Materials Project", "space_group": "C2/c", "cell": {"a": 6.025, "b": 10.428, "c": 15.17, "beta": 90.73}, "sites": [["Ba", "4e", 0, 0.0009, 0.25], ["Ba", "8f", 0.0029, 0.3332, 0.6022], ["La", "4a", 0, 0, 0], ["Ir", "8f", 0.0066, 0.333, 0.167], ["O", "4e", 0, 0.491, 0.25], ["O", "8f", 0.0144, 0.1771, 0.0939], ["O", "8f", 0.218, 0.4081, 0.413], ["O", "8f", 0.2374, 0.2555, 0.2542], ["O", "8f", 0.2453, 0.4098, 0.0968]]}}, "values": {"formation_energy_eV_per_atom": -2.305, "energy_above_hull_meV_per_atom": 0, "cohesive_energy_eV_per_atom": 5.63, "band_gap_eV": 0.0, "states_at_fermi_level_per_eV_per_atom": 0.29, "unenhanced_sommerfeld_coefficient_mJ_per_K2_per_mol_of_atoms": 0.69, "density_g_per_cm3": 7.76, "volume_Å3_per_atom": 15.4, "magnetic_order": "ferromagnetic", "kind_of_order_is_decided_in_this_method": false, "net_moment_μB_per_formula_unit": 0.98, "formation_energy_with_spin_orbit_eV_per_atom": -2.319, "band_gap_with_spin_orbit_eV": 0.0, "states_at_fermi_level_with_spin_orbit_per_eV_per_atom": 0.33, "dimensions_of_bonding": 3, "is_polar": false, "nearest_neighbours_Å": {"Ir–O": 1.94, "La–O": 2.33, "Ba–O": 2.76}, "neighbours": {"Ba1": "12 O at 2.84 to 3.20 Å [BaO₁₂ anticuboctahedron]", "Ba2": "12 O at 2.76 to 3.46 Å [BaO₁₂ cuboctahedron]", "La": "6 O (4 at 2.33 and 2 at 2.34 Å) [LaO₆ octahedron, angles 87 to 93°]", "Ir": "6 O (2 at 1.94, 1 at 1.95 and 3 at 2.05 Å) and 1 Ir at 2.47 Å [IrO₆ octahedron]", "O1 and O4": "2 Ir at 2.05 Å (74° apart) and 4 Ba at 2.76 to 2.99 Å", "O2 and O3": "1 Ir at 1.94 Å, 1 La at 2.33 to 2.34 Å and 4 Ba at 2.89 to 3.37 Å", "O5": "1 Ir at 1.95 Å, 1 La at 2.33 Å and 4 Ba (3 at 2.84 to 3.03 and 1 at 3.46 Å)"}, "shortest_distances_of_other_pairs_Å": {"Ba–Ir": 3.57, "Ba–La": 3.76}, "lowest_mixture_of_other_formulas": [{"formula": "Ba4LaIr3O12", "space_group": "C2/m", "share_of_atoms": 0.667, "formation_energy_eV_per_atom": -2.188, "structure_is_by_analogy": true}, {"formula": "Ba2LaIrO6", "space_group": "R-3", "share_of_atoms": 0.333, "formation_energy_eV_per_atom": -2.533, "structure_is_from": "the Materials Project"}], "energy_above_that_mixture_meV_per_atom": -2}, "notes_on_the_results": {"notes": ["Through its 12 O, Ba1 shares faces with 6 Ba, 2 La and 6 Ir, and corners with 12 Ba. Through its 12 O, Ba2 shares faces with 7 Ba, 3 La and 4 Ir, and corners with 9 Ba and 3 Ir. Through its 6 O, La shares faces with 8 Ba, and corners with 6 Ir. Through its 6 O, Ir shares faces with 7 Ba and 1 Ir, and corners with 3 Ba and 3 La.", "Another structure of this formula, one from the Materials Project in space group P6_3/mmc, is level with the crystal, and has nearly the same volume.", "The magnetic order is undecided, since the lowest states are too close to rank with confidence."]}, "run_times": {"relaxation_and_ground_state": ["The learned potential PET-MAD, first guess at the structure, which DFT may not use (30 atoms): 22 s on 4 vCPUs (AMD EPYC).", "Our DFT code, r²SCAN single point, 15 runs: from 9 s (30 atoms, 24 k-points, spin-polarised) to 1.7 min (30 atoms, 243 k-points, spin-polarised) on 16 vCPUs (AMD EPYC), summing to 8.3 min.", "Our DFT code, r²SCAN relaxation (30 atoms, 96 k-points, spin-polarised, 12 steps): 2.2 min on 16 vCPUs (AMD EPYC).", "Our DFT code, r²SCAN single point with band energies, 2 runs (30 atoms, 243 k-points, spin-polarised): 53 s (bands at 42 k-points) and 1.8 min (bands at 163 k-points) on 16 vCPUs (AMD EPYC).", "Our DFT code, r²SCAN single point with density of states (30 atoms, 42 k-points, 336-point k-mesh for the density of states, spin-polarised): 41 s on 16 vCPUs (AMD EPYC).", "Our DFT code, r²SCAN+SOC single point with density of states (30 atoms, 42 k-points, 336-point k-mesh for the density of states): 11 min on 16 vCPUs (AMD EPYC).", "Together these used 6.6 vCPU-hours."]}}